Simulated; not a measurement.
{"material": "amorphous C₄₈H₂₇Si₂₅ at 2.115 g/cm³", "nominal_atomic_percent": {"C": 48.0, "H": 27.0, "Si": 25.0}, "how_its_cells_were_made": "Learned potentials (NEPs) cooled 6 melts of about 124 atoms (starting temperature 3500 to 4000 K) at 7.6 to 8.8 K/ps, at the stated density. Of several coolings of each, the amorphous one of lowest energy was annealed by the learned potential PET-MAD. The amorphous ones were 1 from NEP89 and 5 from the NEP fitted to PBEsol. VASP, in r²SCAN+rVV10 without spin, then relaxed each glass's atoms at 0 K. Springs hindered gas molecules from forming while it was hot. The density is an input. So fast a quench leaves far more dangling bonds than a real film has, and the composition may really crystallise or unmix.", "cell": "Number 6 of 6. One cell's values scatter about the glass's.", "atoms_in_the_cell": {"C": 58, "H": 32, "Si": 30}, "structure": {"method": "A learned potential's quench, last relaxed in r²SCAN+rVV10 by our DFT code.", "cubic_cell_side_angstrom": 10.725, "positions_angstrom": {"C": [[0.11, 5.2, 2.49], [0.65, 4.98, 10.42], [7.34, 5.31, 10.09], [2.54, 0.93, 2.95], [7.49, 10.54, 10.63], [9.62, 0.78, 7.07], [3.47, 6.38, 0.67], [9.75, 10.29, 0.58], [2.18, 6.94, 8.63], [1.17, 7.52, 6.1], [8.23, 8.19, 1.23], [3.44, 4.56, 5.59], [10.14, 8.6, 8.05], [10.69, 3.49, 8.03], [1.53, 1.8, 5.8], [8.71, 3.39, 1.79], [4.68, 0.65, 8.69], [9.27, 1.72, 10.11], [2.54, 4.53, 6.8], [1.62, 10.37, 2.49], [6.52, 4.11, 10.49], [2.34, 2.22, 8.95], [4.6, 8.13, 6.78], [10.2, 8.05, 3.5], [10.47, 5.02, 7.69], [8.81, 0.42, 1.86], [0.9, 7.75, 0.82], [0.65, 2.7, 4.85], [8.72, 5.25, 10.34], [4.98, 2.93, 6.36], [6.11, 0.66, 1.85], [7.09, 1.94, 8.24], [3.79, 7.88, 1.09], [2.27, 10.44, 10.57], [5.19, 6.36, 9.5], [10.69, 9.93, 5.29], [10.65, 2.03, 0.25], [10.2, 2.06, 4.07], [9.53, 7.74, 9.2], [4.65, 5.71, 10.69], [7.31, 8.99, 0.21], [8.47, 10.54, 3.28], [7.42, 0.77, 1.09], [8.96, 0.13, 10.11], [5.67, 0.01, 5.79], [7.25, 9.47, 8.1], [5.31, 4.62, 0.5], [7.29, 8.0, 5.41], [7.0, 8.02, 3.99], [5.03, 3.96, 7.28], [8.53, 5.83, 5.09], [2.11, 8.2, 5.02], [4.03, 5.02, 6.99], [4.1, 3.21, 5.16], [2.07, 10.05, 7.44], [8.26, 7.1, 5.88], [4.22, 10.66, 5.18], [6.63, 6.36, 9.41]], "H": [[7.88, 5.03, 5.48], [9.56, 5.5, 5.17], [1.32, 3.24, 4.16], [8.14, 3.87, 2.59], [3.51, 0.88, 2.43], [6.18, 8.68, 3.7], [2.06, 1.82, 2.53], [4.42, 8.3, 0.3], [5.87, 10.37, 2.19], [7.82, 7.17, 1.27], [9.35, 2.75, 4.23], [6.83, 7.03, 3.54], [9.71, 5.14, 6.93], [6.07, 1.33, 2.73], [6.38, 0.34, 5.02], [8.24, 6.93, 6.96], [8.32, 5.95, 4.03], [5.04, 4.23, 1.48], [1.02, 4.62, 2.29], [2.75, 7.5, 4.48], [2.96, 0.4, 0.41], [4.68, 7.49, 5.88], [4.74, 3.4, 4.29], [10.38, 4.91, 3.44], [4.32, 10.24, 4.17], [6.27, 8.84, 0.53], [3.25, 5.3, 4.82], [5.3, 0.98, 1.18], [0.2, 3.5, 5.45], [4.38, 7.9, 2.01], [3.27, 5.81, 1.59], [7.41, 0.0, 3.45]], "Si": [[6.48, 0.22, 9.09], [1.27, 8.42, 7.84], [5.97, 3.37, 8.82], [10.01, 5.88, 9.28], [10.17, 8.24, 5.98], [4.11, 2.28, 9.66], [5.64, 1.38, 7.07], [9.49, 0.48, 4.84], [0.25, 6.98, 2.35], [7.57, 8.02, 9.29], [9.07, 10.12, 8.19], [9.84, 4.62, 0.89], [7.78, 2.59, 0.4], [1.81, 6.41, 10.45], [2.27, 9.06, 1.13], [1.37, 5.93, 7.16], [9.17, 2.2, 8.22], [3.25, 9.32, 6.11], [1.71, 2.92, 7.33], [4.05, 6.76, 8.02], [0.7, 0.31, 6.55], [2.82, 0.29, 8.85], [0.71, 0.34, 0.71], [9.87, 8.42, 0.28], [6.26, 9.1, 6.6], [3.09, 1.47, 4.79], [9.83, 2.02, 2.14], [8.57, 8.71, 3.01], [0.89, 9.24, 3.88], [0.84, 3.21, 9.77]]}}, "density": {"method": "It's an input.", "g_per_cm3": 2.12}, "pressure": {"method": "The static pressure at that density, in r²SCAN+rVV10 by our DFT code.", "known_error": "It was within 1.5 GPa of VASP's in 19 films. It depends on the quench, and isn't a prediction of a deposited film's stress.", "gpa": -4.8}, "thermal_conductivity": {"method": "Calculated by the harmonic theory of Allen and Feldman, in r²SCAN+rVV10 without spin, by our plane-wave PAW DFT code. That relaxed the cell's atoms again at its volume, to 0.003 eV/Å, and found its force constants by perturbation theory, at 500 eV and the k-point (¼, ¼, ¼). They were interpolated to 4×4×4 wavevectors. The long-ranged forces of the Born charges are left out in this cell, where the filled and empty levels at that k-point, which may be a defect's, lie within 0.5 eV, and the levels there are smeared by 0.05 eV. A mode's diffusivity sums its couplings to the others by the heat flux, and we gave that sum's delta function a Gaussian's standard deviation of 1.9 meV, which is four spacings of the lower half of the modes. The modes have Bose–Einstein statistics, and the structure is frozen at every temperature. Anharmonicity, the long free paths of sound waves, any electrons' heat and a film's interfaces are left out.", "known_error": "It failed its check, and can read far too low. For 17 films of silicon nitride, silicon and carbon at room temperature, it gave a median 0.7 of the measured value, and 0.4 to 1.0 for eight in ten. It told them apart no better than one constant does. Hydrogenated silicon came out at a third of the measured value, and a bulk diamond-like carbon at under a tenth. Three carbon films read 0.8 to 1.5 at room temperature, and 0.4 to 0.9 at 100 K.", "cautions": ["Some of these results are doubtful; see the notes after them."], "at_300_k_w_per_m_k": 0.764, "along_x_y_and_z_at_300_k_w_per_m_k": [0.785, 0.807, 0.699], "by_temperature_w_per_m_k": {"100 K": 0.317, "150 K": 0.49, "200 K": 0.615, "250 K": 0.702, "300 K": 0.764, "400 K": 0.841, "500 K": 0.884, "600 K": 0.91}, "notes_on_the_results": {"cautions": ["In this cell, halving or doubling the Gaussian changes the value at 100 K by 15%."]}}, "run_times": ["r²SCAN+rVV10 relaxation, perturbation theory and Allen–Feldman sums in our DFT code (120 atoms): 550 s on 16 vCPUs (AMD EPYC)."]}